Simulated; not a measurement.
{"material": "amorphous Ta₈₄Zr₁₆ oxide", "family": "optical oxide films and glasses", "design": {"base": "Ta", "second": "Zr", "second_percent": 16, "third": null, "third_percent": 0, "fourth": null, "fourth_percent": 0}, "nominal_atomic_percent": {"O": 70.76, "Ta": 24.56, "Zr": 4.68}, "method": "One cell of this glass, which learned potentials quenched from the melt and DFT then relaxed. One cell's values scatter about the glass's. Springs kept the hot anions from pairing. So fast a quench leaves more disorder than a real glass has, and the composition may really crystallise or unmix. VASP then calculated the cells in r²SCAN+rVV10 at one k-point, without spin. A learned potential proposes how the ions follow a strain or a field, and directions in which it slides are pinned. That can leave one cell's modulus a fifth too high. The moduli are Voigt's averages, an upper bound. Neighbours are counted within 1.32 times the cation's usual distance to its three nearest anions, and their means are over the cations. The mean bond length averages each kind of bond's median. The formation energy is from the elements' crystals and molecules, with no correction. The electrons' responses are plain r²SCAN's. The spectrum is of independent electrons on a finer mesh, with the empty bands raised by HSE06's shift. Tauc's line is fitted where α is 30,000 to 200,000 per cm, and no gap is given where it ends well below the cells' lowest transitions. The index is at 633 nm, from ε∞ in a finite field, with that spectrum's dispersion.", "check_against_measurements": {"summary": "Against measurements on dense films and bulk glasses of oxides and oxynitrides, this method's mean error, and its root-mean-square error in a change, were: density 1% low and 5% (45 cases); Young's modulus 18% low and 21% (29 cases); index 1% high and 3% (34 cases); dielectric constant κ 3% low and 37% (76 cases); Tauc gap 13% low and 23% (31 cases, and 1 with no value). Over amorphous materials of all sorts, they were 1% high and 2% for 50 bond lengths, and 1% high and 13% for 53 coordination numbers. No formation energy or thermal conductivity was compared.", "properties": {"density": {"bar": "met", "least_change_taken_as_resolved": "12%"}, "Young's modulus": {"bar": "missed, with an error in a change of 21% (23% among films), against a bar of 11% and 64% for predicting no change", "least_change_taken_as_resolved": "26%"}, "refractive index": {"bar": "missed, with an error in a change of 4.1% among films, against a bar of 3.5% and 19% for predicting no change", "least_change_taken_as_resolved": "7%"}, "dielectric constant κ": {"bar": "missed, with an error in a change of 37% (45% among films), against a bar of 15% and 90% for predicting no change", "least_change_taken_as_resolved": "57%"}, "Tauc gap": {"bar": "missed, with an error in a change of 23%, against a bar of 9% and 39% for predicting no change", "least_change_taken_as_resolved": "26%"}, "mean bond length": {"bar": "missed, with an error in a change of 2.7% among films, against a bar of 2% and 22% for predicting no change", "least_change_taken_as_resolved": "4%"}, "mean coordination number": {"bar": "missed, with an error in a change of 13% (15% among films), against a bar of 10% and 69% for predicting no change", "least_change_taken_as_resolved": "17%"}}}, "atoms_in_the_cell": {"O": 68, "Ta": 24, "Zr": 4}, "density_g_per_cm3": 7.481, "youngs_modulus_gpa": 90.507, "mean_coordination": 5.75, "mean_bond_length_angstrom": 1.986, "formation_energy_ev_per_atom": -3.111, "static_dielectric_constant": 19.695, "refractive_index": 2.134, "tauc_gap_ev": 4.677, "bulk_modulus_gpa": 62.802, "shear_modulus_gpa": 35.921, "electronic_dielectric_constant": 4.37, "hse06_gap_between_levels_at_gamma_ev": 4.709, "failures": [], "structure_from_the_learned_potential": {"cubic_cell_side_angstrom": 10.919, "positions_angstrom": {"O": [[9.095, 10.83, 0.51], [2.919, 2.04, 0.591], [0.495, 1.417, 7.427], [1.538, 9.161, 3.889], [7.013, 3.083, 7.821], [4.776, 6.492, 9.553], [8.138, 4.775, 9.642], [5.472, 1.664, 10.28], [4.453, 0.851, 2.46], [6.787, 6.211, 8.022], [2.18, 0.908, 4.142], [7.891, 7.145, 0.226], [4.794, 0.269, 5.183], [10.883, 6.675, 9.23], [0.514, 3.75, 9.108], [3.054, 5.423, 2.666], [9.146, 4.934, 3.435], [3.646, 8.935, 5.845], [4.571, 6.981, 1.106], [1.234, 10.244, 9.579], [2.374, 2.879, 6.275], [6.74, 1.648, 1.669], [4.643, 4.403, 7.844], [6.907, 5.199, 1.874], [4.737, 4.19, 0.296], [9.677, 9.404, 3.397], [7.277, 3.036, 3.993], [7.619, 0.691, 7.195], [5.824, 8.735, 10.195], [1.065, 7.101, 2.004], [2.639, 0.1, 7.175], [4.952, 3.347, 2.623], [3.624, 9.693, 0.886], [1.222, 10.548, 1.615], [7.437, 5.17, 5.733], [8.799, 9.224, 5.769], [6.608, 8.251, 4.563], [2.201, 4.853, 10.822], [5.498, 5.912, 3.804], [0.17, 1.555, 10.662], [8.929, 3.585, 1.275], [3.013, 3.064, 9.13], [7.322, 9.291, 1.922], [9.871, 10.093, 8.224], [3.861, 8.632, 8.56], [1.182, 5.888, 6.489], [0.199, 10.772, 5.657], [10.732, 2.576, 4.591], [10.917, 7.136, 4.611], [7.38, 10.631, 9.447], [2.441, 5.911, 8.498], [9.63, 4.847, 7.29], [4.187, 8.754, 3.377], [4.998, 2.849, 5.531], [0.687, 3.416, 1.46], [2.96, 6.718, 4.884], [4.975, 1.207, 7.809], [10.289, 8.705, 0.14], [8.129, 2.125, 10.099], [0.786, 4.64, 3.714], [9.725, 1.639, 2.482], [7.206, 0.266, 4.061], [4.845, 7.048, 6.658], [1.051, 8.707, 6.814], [6.055, 9.427, 7.225], [2.154, 7.676, 10.536], [10.143, 5.742, 0.689], [7.786, 8.331, 8.647]], "Ta": [[7.348, 4.82, 3.895], [0.379, 5.304, 8.058], [4.055, 2.802, 7.117], [4.805, 7.614, 4.702], [3.966, 8.282, 10.722], [0.156, 10.646, 0.172], [1.48, 3.06, 10.642], [10.356, 3.452, 2.844], [0.791, 10.517, 7.723], [8.458, 1.715, 1.026], [3.692, 4.882, 9.528], [4.385, 10.404, 6.765], [7.78, 4.742, 7.605], [4.73, 5.317, 2.007], [5.803, 7.768, 8.362], [6.839, 1.433, 8.882], [0.427, 7.16, 0.181], [8.312, 5.362, 0.438], [8.173, 9.838, 7.464], [1.474, 6.301, 3.669], [1.104, 1.626, 5.486], [10.889, 9.014, 4.819], [7.787, 9.504, 3.715], [4.734, 2.191, 1.006]], "Zr": [[2.638, 7.327, 6.941], [7.818, 9.11, 10.84], [2.919, 10.322, 2.828], [5.69, 1.699, 3.955]]}}, "structure_relaxed_by_dft": {"cubic_cell_side_angstrom": 10.876, "positions_angstrom": {"O": [[9.077, 10.735, 0.468], [2.892, 2.044, 0.622], [0.412, 1.429, 7.427], [1.561, 9.132, 3.888], [6.953, 3.077, 7.756], [4.67, 6.517, 9.49], [8.182, 4.706, 9.592], [5.47, 1.698, 10.233], [4.449, 0.866, 2.479], [6.709, 6.105, 8.121], [2.162, 0.974, 4.147], [7.887, 7.095, 0.199], [4.823, 0.209, 5.188], [10.828, 6.594, 9.18], [0.483, 3.734, 9.073], [3.027, 5.387, 2.674], [9.095, 4.949, 3.417], [3.625, 8.899, 5.817], [4.527, 6.978, 1.099], [1.317, 10.231, 9.536], [2.248, 2.969, 6.324], [6.723, 1.633, 1.661], [4.584, 4.36, 7.824], [6.865, 5.195, 1.868], [4.696, 4.185, 0.283], [9.676, 9.417, 3.323], [7.233, 3.053, 4.039], [7.65, 0.719, 7.137], [5.831, 8.682, 10.144], [1.095, 7.011, 2.018], [2.618, 0.234, 7.081], [4.95, 3.35, 2.617], [3.623, 9.695, 0.901], [1.229, 10.509, 1.621], [7.374, 5.225, 5.737], [8.805, 9.203, 5.716], [6.66, 8.156, 4.499], [2.14, 4.875, 10.771], [5.45, 5.899, 3.79], [0.132, 1.536, 10.641], [8.865, 3.541, 1.303], [2.964, 3.015, 9.122], [7.294, 9.264, 1.88], [9.849, 10.038, 8.252], [3.886, 8.715, 8.488], [1.163, 5.926, 6.367], [0.205, 10.748, 5.643], [10.575, 2.565, 4.628], [10.809, 7.122, 4.529], [7.34, 10.562, 9.362], [2.397, 5.85, 8.404], [9.611, 4.805, 7.193], [4.205, 8.76, 3.372], [4.858, 2.767, 5.549], [0.653, 3.396, 1.468], [3.004, 6.683, 4.867], [4.967, 1.16, 7.805], [10.328, 8.612, 0.138], [8.139, 2.096, 10.035], [0.787, 4.563, 3.74], [9.7, 1.593, 2.471], [7.196, 0.268, 4.047], [4.864, 7.039, 6.644], [1.06, 8.699, 6.785], [6.086, 9.385, 7.146], [2.17, 7.667, 10.44], [10.115, 5.677, 0.724], [7.778, 8.26, 8.565]], "Ta": [[7.295, 4.846, 3.901], [0.401, 5.266, 7.977], [3.934, 2.748, 7.162], [4.821, 7.615, 4.684], [3.966, 8.296, 10.674], [0.185, 10.55, 0.156], [1.433, 3.024, 10.613], [10.278, 3.431, 2.861], [0.782, 10.498, 7.696], [8.448, 1.664, 1.01], [3.655, 4.88, 9.498], [4.357, 10.35, 6.791], [7.768, 4.717, 7.581], [4.702, 5.303, 1.998], [5.815, 7.74, 8.306], [6.829, 1.438, 8.829], [0.496, 7.044, 0.188], [8.296, 5.305, 0.441], [8.158, 9.813, 7.416], [1.467, 6.235, 3.724], [1.056, 1.663, 5.487], [10.836, 8.993, 4.78], [7.787, 9.473, 3.672], [4.72, 2.189, 1.016]], "Zr": [[2.626, 7.31, 6.886], [7.822, 9.048, 10.774], [2.914, 10.322, 2.844], [5.668, 1.693, 3.984]]}}, "run_times": ["melt and quench on the learned potential PET-MAD-S 1.6 (with VASP's single points, to correct its pressure), 6 runs (96 to 99 atoms): 4,918 to 5,820 s each on 4 vCPUs (AMD EPYC).", "r²SCAN+rVV10 relaxation in VASP, 6 runs (96 to 99 atoms): 675 to 1,423 s each on 16 vCPUs (AMD EPYC, Intel Xeon).", "r²SCAN response to a field in VASP, 4 runs (96 to 99 atoms): 1,618 to 2,740 s each on 16 vCPUs (AMD EPYC, Intel Xeon).", "r²SCAN response to a field in VASP (again, by damped steps, as the Born charges had missed their sum rule) (99 atoms): 4,318 s on 16 vCPUs (AMD EPYC).", "r²SCAN+rVV10 force constants in VASP, 4 runs (96 to 99 atoms): 504 to 664 s each on 16 vCPUs (AMD EPYC, Intel Xeon).", "r²SCAN+rVV10 elastic constants in VASP, 6 runs (96 to 99 atoms): 1,121 to 1,458 s each on 16 vCPUs (AMD EPYC).", "HSE06 levels in VASP, 4 runs (96 to 99 atoms): 208 to 358 s each on 16 vCPUs (AMD EPYC, Intel Xeon).", "r²SCAN optical spectrum in VASP, 4 runs (96 to 99 atoms): 808 to 982 s each on 16 vCPUs (AMD EPYC, Intel Xeon)."]}